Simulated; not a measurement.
{"formula": "Ba2MgGa2As4", "space_group": "C2/m", "property": "relaxed structure and formation energy", "method": {"name": "r²SCAN+rVV10", "program": "dft"}, "notes": ["A learned potential took the relaxation's first steps, and DFT finished it. No distortion of lower symmetry was looked for, except any that an order of spins or orbitals brings, so the crystal may be unstable against one.", "The hull is built from a list of measured and predicted phases of these elements, in the same method. Most of those were relaxed by a learned potential and then loosely by DFT, which in a few left the potential's cell as it was.", "A label such as As1 counts that element's sites, in the structure's order.", "Our list of phases has no other structure of this formula, so none was compared."], "caution": "Some of these results are doubtful; see the notes after them.", "values": {"formation_energy_eV_per_atom": -0.898, "energy_above_hull_meV_per_atom": 64, "cohesive_energy_eV_per_atom": 3.63, "band_gap_eV": 0.17, "gap_is_direct": false, "least_direct_gap_eV": 0.49, "density_g_per_cm3": 5.36, "volume_Å3_per_atom": 25.39, "magnetic_order": "none", "dimensions_of_bonding": 3, "is_polar": false, "nearest_neighbours_Å": {"Ga–As": 2.4, "Mg–As": 2.76, "Ba–As": 3.34}, "neighbours": {"Ba": "7 As at 3.34 to 3.44 Å", "Mg": "6 As (4 at 2.76 and 2 at 3.22 Å) [MgAs₆ octahedron, uneven bonds, angles 86 to 94°]", "Ga": "4 As (1 at 2.40, 2 at 2.52 and 1 at 2.64 Å) [GaAs₄ tetrahedron, angles 101 to 117°]", "As1": "3 Ga (2 at 2.52 and 1 at 2.64 Å), 1 Mg at 3.22 Å and 3 Ba (2 at 3.38 and 1 at 3.44 Å)", "As2": "1 Ga at 2.40 Å, 2 Mg at 2.76 Å and 4 Ba (2 at 3.34 and 2 at 3.36 Å)"}, "shortest_distances_of_other_pairs_Å": {"Ga–Ga": 3.29, "Mg–Ga": 3.36, "Ba–Ga": 3.72, "Ba–Ba": 3.72, "Ba–Mg": 3.95}, "lowest_mixture_of_other_formulas": [{"formula": "Ba7Ga4As9", "space_group": "Pmmn", "share_of_atoms": 0.444, "formation_energy_eV_per_atom": -1.121, "structure_is_from": "the Materials Project"}, {"formula": "BaMg2As2", "space_group": "P-3m1", "share_of_atoms": 0.278, "formation_energy_eV_per_atom": -1.154, "structure_is_from": "the Materials Project"}, {"formula": "GaAs", "space_group": "F-43m", "share_of_atoms": 0.222, "formation_energy_eV_per_atom": -0.441, "structure_is_from": "the Materials Project"}, {"formula": "BaGa2As2", "space_group": "P2_1/c", "share_of_atoms": 0.056, "formation_energy_eV_per_atom": -0.814, "structure_is_from": "the Materials Project"}], "energy_above_that_mixture_meV_per_atom": 64}, "structure": {"cell": {"a": 15.852, "b": 4.05, "c": 7.523, "beta": 108.85}, "sites": [["Ba", "4i", 0.1227, 0, 0.5479], ["Mg", "2a", 0, 0, 0], ["Ga", "4i", 0.334, 0, 0.0171], ["As", "4i", 0.2132, 0, 0.1899], ["As", "4i", 0.4831, 0, 0.2358]], "relaxed_in": "r²SCAN+rVV10", "before_relaxation": {"source": "a calculated one from the Alexandria database", "space_group": "C2/m", "cell": {"a": 15.961, "b": 4.229, "c": 7.45, "beta": 109.19}, "sites": [["Ba", "4i", 0.1261, 0, 0.5554], ["Mg", "2a", 0, 0, 0], ["Ga", "4i", 0.333, 0, 0.0145], ["As", "4i", 0.21, 0, 0.188], ["As", "4i", 0.487, 0, 0.2375]]}}, "notes_on_the_results": {"notes": ["With a gap as narrow as this crystal's, r²SCAN+rVV10 can put the wrong valley lowest, as it does in Ge.", "Through its 7 As, Ba shares faces with 3 Ba and 1 Mg, edges with 4 Ba, 1 Mg and 3 Ga, and corners with 6 Mg and 7 Ga. Through its 6 As, Mg shares faces with 2 Ba, edges with 2 Ba, 2 Mg and 4 Ga, and corners with 12 Ba and 2 Ga. Through its 4 As, Ga shares edges with 3 Ba, 2 Mg and 2 Ga, and corners with 7 Ba, 1 Mg and 2 Ga (Ga–As–Ga 107°).", "The formation energy is relative to bcc Ba, hcp Mg, α-Ga and grey As.", "No moments survive from a start with parallel spins.", "The band gap is indirect, from a point near k = (0, 0.36, 0) to a point near k = (0.86, 0, −0.43). The least direct gap lies at the zone-boundary point k = (1, 0, −0.5). Here k is in the reciprocal axes of the conventional cell.", "In r²SCAN+rVV10, a gap as narrow as this crystal's is often half the real one, or less."], "on_the_method": {"known_error": "On compounds with a large volume per atom in our tests, it missed measured formation enthalpies by 0.06 eV per atom and volumes by 1.7% on average. Its competing phases and elements may have used any of our builds. Put on one zero, their energies agreed within 0.13 meV per atom in nine of ten, but about one magnetic run in fifty ended in another state."}}, "run_times": {"relaxation_and_ground_state": ["The learned potential PET-MAD, first guess at the structure, which DFT may not use (9 atoms): 12 s on 4 vCPUs (AMD EPYC).", "r²SCAN+rVV10 single point, 4 runs (9 atoms): from 9 s (60 k-points, light settings) to 17 s (160 k-points) on 4 vCPUs (AMD EPYC), summing to 53 s.", "r²SCAN+rVV10 relaxation (9 atoms, 80 k-points, 5 steps): 8 s on 16 vCPUs (AMD EPYC).", "r²SCAN+rVV10 single point with band energies, 2 runs (9 atoms, 96 k-points): 7 s (bands at 44 k-points) and 14 s (bands at 178 k-points) on 16 vCPUs (AMD EPYC).", "r²SCAN+rVV10 single point with band energies (9 atoms, 96 k-points, bands at 15 k-points): 15 s on 4 vCPUs (AMD EPYC).", "Together these used 13 vCPU-minutes."]}}